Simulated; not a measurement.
{"formula": "Pt2Ga2O7", "space_group": "Fd-3m", "property": "spin–orbit splittings at the band edges", "method": {"name": "r²SCAN with spin–orbit coupling", "program": "dft", "known_error": "In our tests on 11 semiconductors with no atom heavier than tellurium, r²SCAN's split-off energies were typically 5% under the measured ones (in Carrier and Wei, arXiv:cond-mat/0403409), while its gaps are usually too narrow, and its spin splittings have had only one test against measurement (Sakano et al., arXiv:1205.3005)."}, "notes": ["The bands, and so the gap, were made self-consistent with spin–orbit coupling, with no atom moved.", "The crystal has an inversion, which with time reversal keeps every level twofold, so no band's spins are split.", "The remaining notes are on the crystal's structure and ground state.", "In our tests on compounds of Rh, Ir, Pd, Pt or Au with oxygen or a halogen, the gap in r²SCAN was typically 30 to 50% narrower than HSE06's, which may itself be too wide."], "structure": {"origin_choice": 2, "cell": {"a": 9.664}, "sites": [["Pt", "16c", 0, 0, 0], ["Ga", "16d", 0.5, 0.5, 0.5], ["O", "8b", 0.375, 0.375, 0.375], ["O", "48f", 0.3523, 0.125, 0.125]], "relaxed_in": "r²SCAN", "starting_structure": "a calculated one from the Alexandria database"}, "values": {"r²SCAN_gap_without_the_coupling_eV": 3.17, "r²SCAN_gap_with_the_coupling_eV": 3.16, "valence_top_at": "L", "conduction_bottom_at": "L", "valence_spin_splitting_meV": 0, "valence_spin_splitting_coefficient_α_eV_Å": 0, "conduction_spin_splitting_meV": 0, "conduction_spin_splitting_coefficient_α_eV_Å": 0}, "ground_state": {"method": "r²SCAN", "program": "dft", "energy_above_hull_meV_per_atom": 107, "magnetic_order": "none"}, "notes_on_the_results": {"notes": ["Without the coupling, the valence edge at Γ is a threefold level. With it, the second pair of levels there lies 12 meV lower than the first, and the third 27 meV lower. The closest fit to one threefold level has a split-off energy of 21 meV. That doesn't count as a value, since without the coupling another level lies only 122 meV beyond it, and may be among those pairs.", "Without the coupling, the conduction edge isn't a threefold level that lies clear of the other bands, so it gets no split-off energy."]}, "run_times": {"this_property": ["r²SCAN+SOC single point with band energies (22 atoms, 4×4×4 k-mesh, with a search for the band edges over many further k-points): 10 s on 16 vCPUs (AMD EPYC)."]}}